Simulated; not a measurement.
{"formula": "C17H14ClCuN5O2", "space_group": "P-1", "property": "magnetic ground state among collinear orders", "method": {"name": "r²SCAN+rVV10", "program": "dft", "known_error": "On insulators without a U in our tests, it told rightly whether a magnet has a net moment or is an antiferromagnet in 124 of 135, missed measured ordered moments by 0.4 μB on average, and gave an order to 9 of 22 that really have none. Its competing phases and elements may have used any of our builds. Put on one zero, their energies agreed within 0.13 meV per atom in nine of ten, but about one magnetic run in fifty ended in another state."}, "notes": ["The moments are spins alone, and a site's is that within a sphere whose radius is about 0.4 of its atom's shortest bond.", "A label such as N2 counts that element's sites, in the structure's order.", "r²SCAN binds monovalent Cu in halides too weakly against divalent Cu and the metal, by 0.3 to 0.5 eV for each Cu atom in our tests against measurement. So it makes the real CuCl, CuBr and CuI unstable, and halides with less Cu too stable.", "Without a U, the gap in r²SCAN+rVV10 of a compound with moments on an open d shell can be several times too narrow."], "caution": "Some of these results are doubtful; see the notes after them.", "values": {"magnetic_order": "ferromagnetic", "kind_of_order_is_decided_in_this_method": false, "net_moment_μB_per_formula_unit": 1.0, "magnetisation_T": 0.029, "site_moments_μB": {"Cu": 0.64, "N2": 0.06, "N3": 0.06, "Cl": 0.09}, "list_of_orders": [{"order": "spins opposed in all of the Cu–Cu pairs at 6.53 Å, none at 6.95 Å, none at 7.09 Å and all at 7.27 Å", "energy_meV_per_magnetic_atom": -0.2}, {"order": "spins opposed in none of the Cu–Cu pairs at 6.53 Å, none at 6.95 Å, all at 7.09 Å and all at 7.27 Å", "energy_meV_per_magnetic_atom": -0.2}, {"order": "spins opposed in all of the Cu–Cu pairs at 6.53 Å, none at 6.95 Å, none at 7.09 Å and none at 7.27 Å", "energy_meV_per_magnetic_atom": -0.1}, {"order": "spins opposed in all of the Cu–Cu pairs at 6.53 Å, all at 6.95 Å, none at 7.09 Å and all at 7.27 Å", "energy_meV_per_magnetic_atom": -0.1}, {"order": "parallel spins", "energy_meV_per_magnetic_atom": 0}]}, "structure": {"cell": {"a": 7.267, "b": 9.877, "c": 11.961, "alpha": 108.62, "beta": 90.44, "gamma": 100.32}, "sites": [["Cu", "2i", 0.0831, 0.1656, 0.3041], ["C", "2i", 0.0265, 0.8423, 0.2572], ["C", "2i", 0.0482, 0.7195, 0.2865], ["C", "2i", 0.1407, 0.7367, 0.3925], ["C", "2i", 0.1767, 0.9269, 0.9196], ["C", "2i", 0.1882, 0.9943, 0.4318], ["C", "2i", 0.2146, 0.8774, 0.4691], ["C", "2i", 0.2238, 0.3842, 0.0449], ["C", "2i", 0.262, 0.1398, 0.5034], ["C", "2i", 0.2775, 0.9192, 0.015], ["C", "2i", 0.2988, 0.3838, 0.5254], ["C", "2i", 0.315, 0.908, 0.5801], ["C", "2i", 0.3231, 0.0427, 0.1147], ["C", "2i", 0.3355, 0.7836, 0.0123], ["C", "2i", 0.3638, 0.1674, 0.6115], ["C", "2i", 0.3878, 0.0473, 0.6484], ["C", "2i", 0.4053, 0.4217, 0.6328], ["C", "2i", 0.4383, 0.3139, 0.6761], ["O", "2i", 0.3017, 0.3847, 0.9363], ["O", "2i", 0.4334, 0.7804, 0.0975], ["N", "2i", 0.0938, 0.9236, 0.8346], ["N", "2i", 0.0946, 0.9759, 0.3284], ["N", "2i", 0.2305, 0.2465, 0.4618], ["N", "2i", 0.2796, 0.665, 0.9176], ["N", "2i", 0.3525, 0.1462, 0.1988], ["H", "2i", 0.0117, 0.3875, 0.7737], ["H", "2i", 0.0506, 0.168, 0.8239], ["H", "2i", 0.1378, 0.278, 0.0376], ["H", "2i", 0.1345, 0.4656, 0.0679], ["H", "2i", 0.1544, 0.6425, 0.4173], ["H", "2i", 0.199, 0.6665, 0.8485], ["H", "2i", 0.2656, 0.4653, 0.49], ["H", "2i", 0.3076, 0.5679, 0.9194], ["H", "2i", 0.3323, 0.4109, 0.1167], ["H", "2i", 0.3331, 0.8176, 0.6096], ["H", "2i", 0.4038, 0.3291, 0.9254], ["H", "2i", 0.459, 0.5358, 0.6807], ["H", "2i", 0.4638, 0.0704, 0.7329], ["H", "2i", 0.4792, 0.6608, 0.2415], ["Cl", "2i", -0.0047, 0.6197, 0.6806]], "relaxed_in": "r²SCAN+rVV10", "starting_structure": "a measured one from the Crystallography Open Database"}, "ground_state": {"method": "r²SCAN+rVV10", "program": "dft", "energy_above_hull_meV_per_atom": 237}, "notes_on_the_results": {"notes": ["By their coarse meshes of k-points, the list's energies can be several meV off.", "The lowest orders that were compared lie within 1 meV per magnetic atom of each other, so in this method the crystal would order only below about 10 K, if at all, unless other pairs of spins couple more strongly.", "The magnetic order is undecided, since the lowest states are too close to rank with confidence. One of them has opposed spins and no net moment, and the values are for another.", "No state is clearly lower than this one, of those found from 17 collinear starts. The list's distances and energies, per Cu, are from rougher runs with fewer k-points, on the structure relaxed from parallel spins. With the full k-points, and relaxed only where that promised a gain, the best other state lies 0.1 meV per Cu lower. That is so slight that parallel spins are shown by convention. In the rougher runs, an opposed order at +0.1 meV per Cu has a gap in r²SCAN+rVV10 that is 0.06 eV wider than parallel spins'. The list leaves out further states, from −0.1 up."]}}